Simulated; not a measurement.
{"formula": "YTiAl4", "space_group": "F-43m", "property": "magnetic ground state among collinear orders", "method": {"name": "r²SCAN", "program": "dft", "known_error": "On metals with no moment on V to Ni or in an f shell in our tests, it told rightly whether a magnet has a net moment or is an antiferromagnet in 4 of 7, gave moments to 7 of 18 that have no magnetic order, and made weak magnets' moments several times too large. Its competing phases and elements may have used any of our builds. Put on one zero, their energies agreed within 0.13 meV per atom in nine of ten, but about one magnetic run in fifty ended in another state."}, "notes": ["The moments are spins alone, and a site's is that within a sphere whose radius is about 0.4 of its atom's shortest bond.", "r²SCAN can give a metal moments that are too large, or that the real one lacks, and can choose the wrong order."], "caution": "Some of these results are doubtful; see the notes after them.", "values": {"magnetic_order": "ferromagnetic", "kind_of_order_is_decided_in_this_method": true, "net_moment_μB_per_formula_unit": 0.98, "magnetisation_T": 0.11, "site_moments_μB": {"Y": 0.04, "Ti": 1.03, "Al": -0.05}, "spin_polarisation_at_fermi_level_percent": -83, "list_of_orders": [{"order": "parallel spins", "energy_meV_per_magnetic_atom": 0}, {"order": "spins opposed in 1/4 of the Ti–Ti pairs at 5.36 Å", "energy_meV_per_magnetic_atom": 16.9}, {"order": "spins opposed in half of the Ti–Ti pairs at 5.36 Å (0.7 μB on Ti)", "energy_meV_per_magnetic_atom": 35}, {"order": "no moments", "energy_meV_per_magnetic_atom": 46}]}, "structure": {"cell": {"a": 7.584}, "sites": [["Y", "4a", 0, 0, 0], ["Ti", "4c", 0.25, 0.25, 0.25], ["Al", "16e", 0.6245, 0.6245, 0.6245]], "relaxed_in": "r²SCAN", "starting_structure": "a calculated one from the Alexandria database"}, "ground_state": {"method": "r²SCAN", "program": "dft", "energy_above_hull_meV_per_atom": 89}, "notes_on_the_results": {"notes": ["By their coarse meshes of k-points, the list's energies can be several meV off.", "The polarisation is averaged over about 0.1 eV, and is negative since it favours the minority spin.", "This is the lowest state found from five collinear starts. The list's distances and energies, per Ti, are from rougher runs with fewer k-points, on the structure relaxed from parallel spins. With the full k-points, and relaxed only where that promised a gain, the best other state of short period (spins opposed in half of the pairs at 5.36 Å) lies 34 meV per Ti higher. An order that turns over less often, as with two layers up and two down, or unevenly, as with one spin in four, lies closer to parallel spins, at +16.1 meV per Ti with the full k-points, but isn't counted as the best other state."]}}